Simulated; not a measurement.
{"formula": "CrF5", "space_group": "P2_12_12_1", "property": "orbital make-up of the electronic states", "method": {"name": "r²SCAN+U+rVV10 (U = 1 eV on Cr), with Löwdin's projections of the states", "program": "our DFT code", "known_error": "In our tests on eleven compounds of Cr to Ni, VASP's U, which acts on other orbitals than our DFT code's, gave the d states 1 to 9 points more of the valence edge, in one made the lowest empty state another band's, and moved the d states' centre up by up to 0.4 eV and the anion's p down by up to 0.6 in the five where those were compared, while another choice of orbitals often changes a share by 10 to 60% of itself."}, "notes": ["Our DFT code projects the states on free atoms' orbitals, made orthogonal by Löwdin's method, and our own script averages over energy, so counts and shares are approximate.", "A shell's centre is the mean energy of the middle 80% of its filled states, over all its element's atoms, and its marks are the means around their 10% and 90% points. Its count includes its share of the bonds, so a formally empty shell has one too.", "What a shell has below the lowest energy that is counted, as in the 2s bands of N, O and F, is left out, so its count can be short.", "Energies are from the valence-band top, and states are counted down to −12 eV. A shell may have gaps between its marks, so its centre is a mean and needn't be a level. Weight in a distant band can pull a mark far out, and the centre too.", "The U lowers the filled states of the shell that it acts on and raises the empty ones, so these figures depend on its size.", "The shares of the highest filled and the lowest empty state are means over any states that are degenerate with them. Those within 0.3 eV can differ, since a flatter band nearby can outweigh that state.", "The rest of the states lies in shells that aren't named, such as most elements' outer s, or in no orbital, as between the atoms. Most metals' empty p shells aren't projected on, so their neighbours' counts and shares take in part of that weight.", "The remaining notes are on the crystal's structure and ground state.", "In our tests on five chlorides and bromides, the gap in r²SCAN with a U was up to 1.5 eV too narrow. We have tested no fluoride, whose gap may be several eV too narrow.", "r²SCAN+U+rVV10 can choose the wrong magnetic order, or give one to a crystal that really has none."], "caution": "The crystal's structure or ground state is in some doubt; see the notes after the results.", "values": {"filled_shells": {"Cr 3d": {"electrons_per_atom": 3.6, "centre_eV": -4.44, "lower_mark_eV": -5.7, "upper_mark_eV": -0.8}, "F 2p": {"electrons_per_atom": 5.4, "centre_eV": -3.08, "lower_mark_eV": -5.2, "upper_mark_eV": -1.5}}, "shares_within_0.3_eV_of_the_valence_band_top_percent": {"F 2p": 49, "Cr 3d": 48, "the rest": 4}, "shares_within_0.3_eV_of_the_conduction_band_bottom_percent": {"Cr 3d": 60, "F 2p": 36, "the rest": 4}, "shares_of_the_highest_filled_state_percent": {"F 2p": 50, "Cr 3d": 47, "the rest": 4}, "shares_of_the_lowest_empty_state_percent": {"Cr 3d": 61, "F 2p": 35, "the rest": 4}}, "structure": {"cell": {"a": 5.052, "b": 5.097, "c": 12.605}, "sites": [["Cr", "4a", 0.2071, 0.1402, 0.4021], ["F", "4a", 0.0208, 0.347, 0.5095], ["F", "4a", 0.0725, 0.631, 0.1744], ["F", "4a", 0.1155, 0.0365, 0.8119], ["F", "4a", 0.1235, 0.8845, 0.4817], ["F", "4a", 0.1943, 0.558, 0.862]], "relaxed_in": "r²SCAN+U+rVV10 (U = 1 eV on Cr)", "starting_structure": "a guess, made by putting other elements into another crystal's structure, and relaxing or resizing it with learned potentials"}, "ground_state": {"method": "r²SCAN+U+rVV10", "program": "our DFT code", "energy_above_hull_meV_per_atom": 9, "magnetic_order": "antiferromagnetic"}, "notes_on_the_results": {"notes": ["The remaining notes are on the crystal's structure and ground state.", "The crystal lies 9 meV per atom above another structure of this formula, one from the Materials Project in space group Pbcm.", "The electrons with a U may settle in several states, and this is the lowest that a search found in this cell."]}, "run_times": {"this_property": ["Our DFT code, r²SCAN+U+rVV10 single point with density of states (24 atoms, 75 k-points, 605-point k-mesh for the density of states, spin-polarised): 2.7 min on 16 vCPUs (AMD EPYC)."]}}